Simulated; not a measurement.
{"formula": "Ca2YFe3Sn2O12", "space_group": "P1", "property": "Mössbauer parameters", "of": {"nucleus": "119Sn"}, "method": {"name": "r²SCAN", "program": "dft", "known_error": "In our tests its isomer shifts missed 27 measured ones by 0.12 mm/s on average, and its splittings were typically a quarter off, and too large for tin(II)."}, "notes": ["The parameters are for atoms at rest. Velocities are for the γ ray of 23.87 keV. They are calculated without the U, on the structure and in the magnetic order that r²SCAN+U gave. The splitting has the sign of eQVzz, for the excited level's tabulated quadrupole moment Q of −132 mb (Stone, IAEA, INDC(NDS)-0833, 2021). A site's number counts its element's sites in the structure's order.", "The hyperfine field rests on the calculated magnetic order, leaves out its orbital and dipolar parts, and isn't given as a value. At Sb in Pd₂MnSb it was 15% too large (Phys. Rev. C 13, OSTI 7362589).", "The isomer shift is against CaSnO₃ or SnO₂, from the density at the nucleus by a straight line that is fitted to the measured shifts of 27 sites. How well it ranks similar crystals hasn't been tested.", "Spin–orbit coupling is left out, which can move the gradients at and beside Sn. In our tests it moved some heavy elements' by next to nothing, and Bi's in Bi₂Se₃ by over half.", "The gradients are those of the magnetic state, whose order, uneven filling of the orbitals or slight distortion can give a site a gradient or an asymmetry that the structure's symmetry forbids.", "Where the asymmetry is near 1, the signs and Vzz's axis say little.", "The remaining notes are on the crystal's structure and ground state.", "In our tests on oxides, the gap in r²SCAN with a U missed measured ones by 0.5 eV on average, and was about as often too wide as too narrow.", "r²SCAN+U can choose the wrong magnetic order, or give one to a crystal that really has none."], "values": {"sites": {"Sn1": {"isomer_shift_mm_per_s": 0.54, "quadrupole_splitting_mm_per_s": 0.8, "Vzz_1e21_V_per_m2": -9.52, "asymmetry": 0.35, "Vzz_axis": "at 34° to its shortest bond (to O)", "contact_hyperfine_field_T": null}, "Sn2": {"isomer_shift_mm_per_s": 0.14, "quadrupole_splitting_mm_per_s": 0.32, "Vzz_1e21_V_per_m2": 3.38, "asymmetry": 0.98, "contact_hyperfine_field_T": null}, "Sn3": {"isomer_shift_mm_per_s": 0.13, "quadrupole_splitting_mm_per_s": 0.37, "Vzz_1e21_V_per_m2": -4.14, "asymmetry": 0.73, "Vzz_axis": "at 36° to its shortest bond (to O)", "contact_hyperfine_field_T": null}, "Sn4": {"isomer_shift_mm_per_s": 0.12, "quadrupole_splitting_mm_per_s": -0.46, "Vzz_1e21_V_per_m2": 5.23, "asymmetry": 0.61, "Vzz_axis": "at 74° to its shortest bond (to O)", "contact_hyperfine_field_T": null}, "Sn5": {"isomer_shift_mm_per_s": 0.13, "quadrupole_splitting_mm_per_s": 0.37, "Vzz_1e21_V_per_m2": -4.01, "asymmetry": 0.86, "Vzz_axis": "at 34° to its shortest bond (to O)", "contact_hyperfine_field_T": null}, "Sn6": {"isomer_shift_mm_per_s": 0.14, "quadrupole_splitting_mm_per_s": 0.26, "Vzz_1e21_V_per_m2": -2.76, "asymmetry": 0.88, "Vzz_axis": "at 53° to its shortest bond (to O)", "contact_hyperfine_field_T": null}, "Sn7": {"isomer_shift_mm_per_s": 0.14, "quadrupole_splitting_mm_per_s": 0.32, "Vzz_1e21_V_per_m2": -3.87, "asymmetry": 0.25, "Vzz_axis": "at 45° to its shortest bond (to O)", "contact_hyperfine_field_T": null}, "Sn8": {"isomer_shift_mm_per_s": 0.14, "quadrupole_splitting_mm_per_s": -0.35, "Vzz_1e21_V_per_m2": 3.74, "asymmetry": 0.85, "Vzz_axis": "at 76° to its shortest bond (to O)", "contact_hyperfine_field_T": null}}, "mean_isomer_shift_mm_per_s": 0.19}, "structure": {"cell": {"a": 10.925, "b": 10.957, "c": 10.96, "alpha": 109.55, "beta": 109.46, "gamma": 109.29}, "sites": [["Ca", "1a", 0, 0, 0], ["Ca", "1a", -0.002, 0.8758, 0.6189], ["Ca", "1a", 0.1211, 0.5065, 0.8696], ["Ca", "1a", 0.2463, 0.7541, 0.4966], ["Ca", "1a", 0.2483, 0.3784, 0.3708], ["Ca", "1a", 0.5038, 0.5094, 0.9942], ["Ca", "1a", 0.6241, 0.2567, 0.1229], ["Ca", "1a", 0.7496, 0.3835, 0.8741], ["Y", "1a", 0.1294, 0.0085, 0.3712], ["Y", "1a", 0.4947, 0.8836, 0.1221], ["Y", "1a", 0.6224, 0.7537, 0.621], ["Y", "1a", 0.742, 0.2578, 0.4937], ["Fe", "1a", -0.0011, 0.5065, 0.4953], ["Fe", "1a", 0.1224, 0.257, 0.6206], ["Fe", "1a", 0.1239, 0.7579, 0.1207], ["Fe", "1a", 0.2485, 0.8841, 0.8733], ["Fe", "1a", 0.3754, 0.1289, 0.2509], ["Fe", "1a", 0.4952, 0.0026, 0.4915], ["Fe", "1a", 0.4969, 0.3765, 0.6172], ["Fe", "1a", 0.6221, 0.0047, 0.873], ["Fe", "1a", 0.6236, 0.5002, 0.3716], ["Fe", "1a", 0.7476, 0.7568, 0.9975], ["Fe", "1a", 0.7509, 0.8831, 0.3738], ["Fe", "1a", 0.9975, 0.3804, 0.1207], ["Sn", "1a", 0.2502, 0.2569, 0.001], ["Sn", "1a", 0.3734, 0.629, 0.7461], ["Sn", "1a", 0.3751, 0.6358, 0.2499], ["Sn", "1a", 0.3763, 0.1299, 0.7431], ["Sn", "1a", 0.8686, 0.1291, 0.7426], ["Sn", "1a", 0.8724, 0.6313, 0.2463], ["Sn", "1a", 0.8728, 0.1295, 0.2448], ["Sn", "1a", 0.8726, 0.6308, 0.7481], ["O", "1a", 0.049, 0.1004, 0.8376], ["O", "1a", 0.0513, 0.8339, 0.8296], ["O", "1a", 0.0765, 0.2052, 0.4226], ["O", "1a", 0.0772, 0.7586, 0.272], ["O", "1a", 0.1719, 0.1081, 0.6215], ["O", "1a", 0.1744, 0.9546, 0.1733], ["O", "1a", 0.1938, 0.5469, 0.5429], ["O", "1a", 0.194, 0.5337, 0.2683], ["O", "1a", 0.2526, 0.2128, 0.1577], ["O", "1a", 0.2544, 0.9299, 0.7241], ["O", "1a", 0.2755, 0.4506, 0.7704], ["O", "1a", 0.2836, 0.7219, 0.1277], ["O", "1a", 0.2948, 0.4587, 0.0422], ["O", "1a", 0.2972, 0.7337, 0.8735], ["O", "1a", 0.3423, 0.0063, 0.5334], ["O", "1a", 0.3468, 0.2206, 0.4263], ["O", "1a", 0.3936, 0.0297, 0.071], ["O", "1a", 0.4053, 0.2546, 0.9519], ["O", "1a", 0.4621, 0.5371, 0.6249], ["O", "1a", 0.4618, 0.8116, 0.4588], ["O", "1a", 0.4749, 0.5536, 0.3709], ["O", "1a", 0.475, 0.8072, 0.7209], ["O", "1a", 0.496, 0.3345, 0.7696], ["O", "1a", 0.4992, 0.0472, 0.3417], ["O", "1a", 0.553, 0.72, 0.9565], ["O", "1a", 0.5528, 0.7372, 0.2233], ["O", "1a", 0.5792, 0.1538, 0.866], ["O", "1a", 0.5786, 0.3071, 0.334], ["O", "1a", 0.6632, 0.0422, 0.0676], ["O", "1a", 0.6682, 0.5115, 0.224], ["O", "1a", 0.6914, 0.1557, 0.6406], ["O", "1a", 0.6942, 0.4209, 0.6579], ["O", "1a", 0.7455, 0.0339, 0.327], ["O", "1a", 0.7521, 0.6079, 0.0421], ["O", "1a", 0.7687, 0.0015, 0.8195], ["O", "1a", 0.7699, 0.6551, 0.5692], ["O", "1a", 0.7833, 0.7513, 0.8392], ["O", "1a", 0.7856, 0.9207, 0.5662], ["O", "1a", 0.8474, 0.307, 0.3488], ["O", "1a", 0.8494, 0.4276, 0.127], ["O", "1a", 0.903, 0.8418, 0.3684], ["O", "1a", 0.9025, 0.9501, 0.1542], ["O", "1a", 0.9492, 0.5038, 0.6438], ["O", "1a", 0.957, 0.3311, 0.9242], ["O", "1a", 0.9622, 0.248, 0.6547], ["O", "1a", 0.9705, 0.607, 0.9266], ["O", "1a", 0.9909, 0.2252, 0.161], ["O", "1a", 0.9934, 0.6558, 0.4509]], "relaxed_in": "r²SCAN+U (U = 2.5 eV on Fe)", "starting_structure": "a calculated one from the Materials Project"}, "ground_state": {"method": "r²SCAN+U", "program": "dft", "energy_above_hull_meV_per_atom": 0, "magnetic_order": "ferrimagnetic"}, "notes_on_the_results": {"notes": ["At Sn1 the calculation gives a contact hyperfine field of size 2.5 T.", "At Sn2 the asymmetry is so near 1 that the quadrupole splitting and Vzz have no sign.", "At Sn2 the calculation gives a contact hyperfine field of size 2.5 T.", "At Sn3 the calculation gives a contact hyperfine field of size 2.1 T.", "At Sn4 the calculation gives a contact hyperfine field of size 19.1 T.", "At Sn5 the calculation gives a contact hyperfine field of size 8.7 T.", "At Sn6 the calculation gives a contact hyperfine field of size 11.1 T.", "At Sn7 the calculation gives a contact hyperfine field of size 20.2 T.", "At Sn8 the calculation gives a contact hyperfine field of size 13.8 T.", "By Löwdin's projections, Sn1's valence shell holds 0.85 s and 1.51 p electrons, of which the p orbital along the axis of Vzz holds 0.52 electrons, and the two across it 0.49 each on average; Sn3's valence shell holds 0.81 s and 1.50 p electrons, of which the p orbital along the axis of Vzz holds 0.50 electrons, and the two across it 0.50 each on average; Sn4's valence shell holds 0.81 s and 1.50 p electrons, of which the p orbital along the axis of Vzz holds 0.50 electrons, and the two across it 0.50 each on average. These counts move charge from anions to cations, so they compare only between sites with like neighbours, and to about 0.03 electron. In our tests an imbalance of under 0.2 electron followed the gradient poorly. In a few test crystals an s electron was worth about +3.6 mm/s of shift, and a p electron −0.4."]}, "run_times": {"this_property": ["r²SCAN single point, 2 runs (80 atoms, spin-polarised): 62 s (18 k-points) and 4.7 min (48 k-points) on 16 vCPUs.", "r²SCAN single point with electric field gradients (80 atoms, 48 k-points, spin-polarised): 9.7 min on 16 vCPUs (AMD EPYC).", "r²SCAN single point (80 atoms, 48 k-points, spin-polarised): 20 min on 16 vCPUs (Intel Xeon).", "Together these used 9.4 vCPU-hours."]}}